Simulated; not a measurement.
{"formula": "CsTiBr3", "space_group": "C2/m", "property": "lattice thermal conductivity", "of": {"temperature_K": 600}, "method": {"name": "the phonons' Boltzmann equation with three-phonon, four-phonon and isotope scattering but none by spins, and wave-like tunnelling between branches, on forces from r²SCAN+U+rVV10", "program": "The DFT code, phono3py 4.13 and FourPhonon 1.3, with our own scripts for the force constants", "known_error": "In our tests near 300 K, some in PBEsol, crystals that were too anharmonic for this method or had imaginary modes came out at 0.3 to 4 times the measured value."}, "notes": ["An element's sites are numbered in the order in which the structure lists them.", "Wavevectors q are in the reciprocal axes of the conventional cell.", "The remaining notes are on the crystal's structure and ground state.", "The crystal's structure is within 0.1 Å of space group P6_3/mmc.", "In our tests on five chlorides and bromides, the gap in r²SCAN with a U was up to 1.5 eV too narrow.", "r²SCAN+U+rVV10 can choose the wrong magnetic order, or give one to a crystal that really has none.", "With a U, an order of the d orbitals can distort a crystal far more than it really does."], "caution": "Some of these results are doubtful; see the notes after them.", "structure": {"cell": {"a": 13.143, "b": 7.563, "c": 6.491, "beta": 90.43}, "sites": [["Cs", "4i", 0.3331, 0, 0.2499], ["Ti", "2a", 0, 0, 0], ["Ti", "2c", 0, 0, 0.5], ["Br", "4i", 0.165, 0, 0.7528], ["Br", "8j", 0.0818, 0.2482, 0.2539]], "relaxed_in": "r²SCAN+U+rVV10 (U = 1.4 eV on Ti)", "starting_structure": "a measured one from the Crystallography Open Database"}, "values": {"conductivity_W_per_m_K": null}, "ground_state": {"method": "r²SCAN+U+rVV10", "program": "dft", "energy_above_hull_meV_per_atom": 0, "magnetic_order": "antiferromagnetic", "kind_of_order_is_decided_in_this_method": false}, "notes_on_the_results": {"notes": ["Those differ slightly, which adds to the error of any difference between the runs, and can by itself fail a check.", "The conductivity isn't settled, since in displacements as large as thermal motion's at 600 K the cubic forces are 34.8% of the harmonic ones, and we trust force constants of the lattice at rest only up to 30%. The fitted force constants give no imaginary phonon.", "Its phonons' widths are on average 11.0% of their frequencies, where we trust this perturbation theory only up to 8%. Without four-phonon scattering, whose calculated rates are unsure once they are so high, the mean width would be 5.6%. The solution itself came to 0.42 W/(m K), as a mean over directions. That and the figures below may be far off, and count as no values. In our tests, crystals that were too anharmonic mostly came out at 0.4 to 0.9 times their measured conductivities, but CuI at 4 times. The force constants were fitted to the forces in 70 randomly displaced supercells, with Born charges found by perturbation theory with PBEsol+U, on the crystal as relaxed in that, with a U of 4 eV on Ti.", "By direction, the solution came to 0.24 W/(m K) along a, 0.25 along b and 0.75 along c.", "The forces are those of the antiferromagnetic state that was calculated, at 0 K. Its spins or orbitals then have less symmetry than the crystal, so the fit averages the force constants over their domains, and misses the harmonic forces by 1.9%. Heat that the spins carry is left out, and so is their scattering of phonons. That scattering would lower the lattice's part, above all where the spins are disordered. In our test at 300 K, MnF₂, MnO and MnTe, and NiO and Fe₂O₃ with a U, came out at 0.7 to 1.4 times their measured conductivities, but Cr₂O₃ at 3.4 times.", "The heat capacity is 1.27 MJ/(m³ K). In displacements as large as classical thermal motion's, the cubic forces are 35% of the harmonic ones. The strongest bonds set that figure, which says little of a loosely held atom. Over all the modes, most of which carry little heat, the phonons' widths are on average 11.0% of their frequencies, and would be 5.6% without four-phonon scattering. Four-phonon collisions make 34% of the scattering of those that carry the heat.", "Half of the heat is carried by phonons below 51 cm⁻¹, and nine tenths below 207, in a spectrum that reaches 253 and whose widest gap runs from 160 to 191. Half is carried by free paths of over 1.5 nm, in modes that hold 5.2% of the heat capacity. Half is carried by phonons that are faster than 1.4 km/s, and half by those that live longer than 0.97 ps. These medians follow whichever modes still carry the heat, so more scattering can raise them. Those figures are of the mean over directions. In the worst one, half of the heat is carried by modes that hold 0.52% of the heat capacity, and the carriers' velocities have a median component that way of 1.2 km/s, and their lifetimes a median of 2.1 ps. In the best, those are 5.9%, 1.2 km/s and 0.85 ps.", "By frequency, in steps of 25 cm⁻¹ from zero, the shares of the heat are 30, 19, 15, 11, 9, 3, 1, 1 and 8%, with 4% above 225. By branch, counted from the lowest at each wavevector, the first 6 carry 14, 16, 13, 2, 2 and 3%, and the other 24 together 50%.", "These are the 8 modes with the largest shares of the heat on this mesh of 990 wavevectors, each with its number of equivalent wavevectors, its frequency, speed and lifetime, and their joint share: branch 3 at q = (0, 1/9, 0), ×2, 14 cm⁻¹, 2.8 km/s, 12 ps, 1.5%; branch 3 at q = (1/5, 0, 0), ×2, 14 cm⁻¹, 2.8 km/s, 10 ps, 1.4%; branch 3 at q = (0, 0, 1/11), ×2, 14 cm⁻¹, 3.0 km/s, 10 ps, 1.3%; branch 2 at q = (0, 1/9, 1/11), ×4, 12 cm⁻¹, 1.8 km/s, 11 ps, 1.0%; branch 3 at q = (1/5, 1/9, 0), ×4, 19 cm⁻¹, 2.7 km/s, 4.9 ps, 1.0%; branch 3 at q = (0, 1/9, 1/11), ×4, 16 cm⁻¹, 2.4 km/s, 5.8 ps, 0.9%; branch 2 at q = (0, 1/9, 0), ×2, 8 cm⁻¹, 1.6 km/s, 23 ps, 0.9%; branch 2 at q = (1/5, 1/9, −1/11), ×4, 14 cm⁻¹, 2.2 km/s, 6.8 ps, 0.8%. The modes nearest Γ also stand for the longer waves that the mesh misses, so their shares, and those of the lowest frequencies, depend on the mesh. The four-phonon rates are sampled at random, so the lifetime and share of a mode that is scattered mostly that way can be far off.", "It would be 48% higher without four-phonon scattering, the same with one isotope of each element, and the same by relaxation times. Tunnelling between modes gives 28% of it, or 0.12 W/(m K), which is left out of the shares of the heat above. Our own correction for the longest sound waves, which phono3py's mesh samples poorly, gives 4% of the conductivity. In grains of 100 nm, whose walls scatter every phonon, it is 0.40 W/(m K), or 95% as much. That includes 0.12 W/(m K) of tunnelling, which was calculated again with the walls' scattering added to the modes' widths. Of the heat in those grains, tunnelling aside, half is carried below 54 cm⁻¹ and nine tenths below 207, and the lowest three branches carry 40%. With tunnelling, the conductivity within such a grain is 0.23 W/(m K) along a, 0.24 along b and 0.73 along c. Tunnelling isn't calculated again for the mean values without four-phonon scattering and with one isotope of each element, but is held at 0.12 W/(m K).", "By the fitted force constants, the lowest optical mode at Γ is 38 cm⁻¹, moving the atoms mostly along c, with 100% of its kinetic energy on Cs; and the lowest mode of the waves that double the cell, at q = (1/2, 1/2, 0), is 16 cm⁻¹, moving the atoms mostly along c, with 79% of its kinetic energy on Br (52% on Br2 and 26% on Br1) and 16% on Ti. Under 40 cm⁻¹ the fit can be off by tens of cm⁻¹, and can hide a weak instability. A mode can be low because its atoms are heavy, so these shares needn't show which atom is held most loosely.", "At 600 K its phonons are strongly damped. Heat then also shifts their frequencies, which is left out, and can change the value by a third or more.", "A separate calculation of its harmonic spectrum, by frozen waves, found no imaginary mode at its own wavevectors.", "The remaining notes are on the crystal's structure and ground state.", "The crystal's relaxation began in space group P6_3/mmc with 10 atoms in the primitive cell, and didn't keep that symmetry.", "The magnetic order is undecided, since the lowest states are too close to rank with confidence.", "The gap depends on the order: in r²SCAN+U+rVV10 and on the same k-points, another state, with a net moment of 2.0 μB per formula unit, has a gap that is 0.12 eV narrower."]}, "run_times": {"this_property": ["Drawing of randomly displaced supercells: 2 s on 4 vCPUs (AMD EPYC).", "r²SCAN+U+rVV10 single point, 60 runs (spin-polarised): from 2.6 min (60 atoms, 6 k-points) to 18 min (100 atoms, 6 k-points) on 16 vCPUs, summing to 7.5 h.", "r²SCAN+U+rVV10 single point, with its SCF unconverged, 13 runs (spin-polarised): from 17 min (80 atoms, 3 k-points) to 69 min (100 atoms, 6 k-points) on 16 vCPUs (AMD EPYC), summing to 7.8 h.", "r²SCAN+U+rVV10 single point, 12 runs (spin-polarised): from 34 min (60 atoms, 2×2×2 k-mesh) to 2.3 h (100 atoms, 4 k-points) on 32 vCPUs, summing to 13 h.", "r²SCAN+U+rVV10 single point, 2 runs (spin-polarised): 44 min (60 atoms, 6 k-points) and 87 min (80 atoms, 3 k-points) on 16 vCPUs (AMD EPYC).", "PBEsol+U single point, 4 runs (20 atoms, spin-polarised): from 12 s (8 k-points, light settings) to 40 s (18 k-points) on 4 vCPUs (AMD EPYC), summing to 1.7 min.", "PBEsol+U single point (20 atoms, 60 k-points, spin-polarised): 20 s on 16 vCPUs (AMD EPYC).", "PBEsol+U search for the lowest filling of the orbitals, 2 runs (20 atoms, 4 k-points, spin-polarised, light settings): 11 to 55 s each on 4 vCPUs (AMD EPYC).", "PBEsol+U relaxation (20 atoms, 18 k-points, spin-polarised, 7 steps): 26 s on 16 vCPUs (AMD EPYC).", "PBEsol+U single point with band energies, 2 runs (20 atoms, 60 k-points, spin-polarised): 27 s (bands at 36 k-points) and 30 s (bands at 62 k-points) on 16 vCPUs (AMD EPYC).", "PBEsol+U DFPT permittivity and Born charges with their ground state (20 atoms, 18 k-points, further k-points of its own for the field's response, spin-polarised): 2.1 min on 16 vCPUs (AMD EPYC).", "phono3py and FourPhonon, phonon Boltzmann transport with three-phonon scattering and randomly sampled four-phonon processes, after a fit of force constants to given forces (10 atoms, 990 three-phonon q-points): 6.5 min on 16 vCPUs (AMD EPYC).", "Together these used 707 vCPU-hours."]}}